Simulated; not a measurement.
{"formula": "U4Tc7Si6", "space_group": "Im-3m", "property": "surface energy and work function", "of": {"face": "(1 1 0)", "terminations": ["half a plane of Tc, with 2 Si at 0.36 Å beneath it as cut", "half a plane of Tc, with U2TcSi2 at 1.45 Å beneath it as cut"]}, "method": {"name": "r²SCAN on a slab", "program": "dft", "known_error": "In our r²SCAN tests on four faces of Fe and Ni, work functions were 0.25 to 1.0 eV too low, and Fe's mean surface energy matched measurement; other magnets' are untested."}, "notes": ["Its f electrons can settle in other orbitals than the crystal's, which isn't checked directly. In our tests that moved a metal's surface energy by about 0.1 J/m², and made an oxide's far too high.", "The surface stress is rough: in our test on one face of a metal, it went from 0.8 to 1.9 N/m with the mesh and the thickness.", "The moments are sizes, for each element's outermost atoms, however deep those lie. Each is within a sphere whose radius is about 0.4 of its atom's shortest bond, so a change in that bond at the face changes the value by that alone.", "The cut leaves half of one plane on each side, and a face that ends in a whole plane can have very different values.", "The cut breaks 12.6 Tc–Si (2.56 Å), 12.6 U–Si (2.94 Å), 12.6 U–Tc (2.90 Å) and 6.3 Tc–Tc (2.90 Å) bonds per nm², for the two new faces together.", "The slab's two sides differ, so its energy and stress are their means, and any pair of numbers is in the order of the terminations.", "The slab is bare and stoichiometric. A learned potential (PET-OMat) chose its cut and starting positions, from which r²SCAN relaxed it, with its middle held. A reconstruction may have been missed, and no other thickness was tried.", "The values leave out spin–orbit coupling.", "The remaining notes are on the crystal's structure and ground state.", "A partly filled 5f shell has several states in r²SCAN, and a calculation can end in one that is up to 0.1 eV per atom above the lowest, with another gap and another ranking of the magnetic orders. In our tests, r²SCAN's volumes for metals with moments on uranium ran from 4% too small to 7% too large.", "DFT can miss strong correlation in the 5f bands of uranium, so the real states at the Fermi level may be quite different.", "r²SCAN can give a metal moments that are too large, or that the real one lacks, and can choose the wrong order."], "caution": "Some of these results are doubtful; see the notes after them.", "values": {"mean_surface_energy_J_per_m2": 2.2, "work_function_eV": [4.27, 3.53], "mean_tensile_surface_stress_averaged_over_directions_N_per_m": 1.1, "outer_atoms_move_out_from_slab_middle_A": [{"Tc": -0.31}, {"Tc": -0.26}], "moment_within_spheres_of_topmost_atoms_μB": [{"U": {"least": 0.76, "greatest": 1.7}}, {"U": {"least": 0.93, "greatest": 1.9}}], "their_moment_within_spheres_in_the_crystal_μB": [{"U": 0.95}, {"U": 0.95}]}, "structure": {"cell": {"a": 8.198}, "sites": [["U", "8c", 0.25, 0.25, 0.25], ["Tc", "2a", 0, 0, 0], ["Tc", "12d", 0.25, 0, 0.5], ["Si", "12e", 0.3123, 0, 0]], "relaxed_in": "r²SCAN", "starting_structure": "a calculated one from the Materials Project", "slab": {"atoms": 68, "thickness_A": 11.6, "surface_cell": {"a": 7.1, "b": 13.6, "gamma": 100.0}}}, "ground_state": {"method": "r²SCAN", "program": "dft", "energy_above_hull_meV_per_atom": 0, "magnetic_order": "ferromagnetic"}, "notes_on_the_results": {"notes": ["Those differ slightly, which adds to the error of any difference between the runs, and can by itself fail a check.", "The slab was started in the crystal's magnetic order, and no other was tried, but the spins of some U atoms near a face turned over.", "The final run, on a finer mesh than the relaxation's, leaves forces of up to 0.16 eV/Å, so the moves are rough.", "Another cut of this face gives 2.14 J/m², as the mean of its two sides.", "The remaining notes are on the crystal's structure and ground state.", "The ground state's moments on uranium are the spins alone, without the orbital moments that spin–orbit coupling brings. The real moments on uranium, and their order, may be quite different, and in many such metals they vanish.", "Spin–orbit coupling takes the ground state's density of states at the Fermi level from 0.49 to 0.72 per eV per atom. So large a change may come from a sharp peak, and is then unreliable.", "Spin–orbit coupling takes the ground state's largest spin moment from 0.98 to 0.58 μB."]}, "run_times": {"this_property": ["The learned potential PET-OMat, first guess at the structure, which DFT may not use (17 atoms): 12 s on 4 vCPUs (AMD EPYC).", "The learned potential PET-OMat, screening and relaxations of candidate slabs, 4 runs: from 53 s (at most 96 atoms, 1 face) to 1.7 min (at most 128 atoms, 1 face) on 16 vCPUs, summing to 5.7 min.", "r²SCAN relaxation in a fixed cell, 5 runs (spin-polarised, cell with vacuum): from 2.5 min (34 atoms, 36 k-points, 5 steps) to 24 min (68 atoms, 18 k-points, 9 steps) on 16 vCPUs, summing to 41 min.", "r²SCAN single point, with its SCF unconverged (85 atoms, 25 k-points, spin-polarised, cell with vacuum): 61 min on 16 vCPUs (AMD EPYC).", "r²SCAN single point (85 atoms, 25 k-points, spin-polarised, cell with vacuum): 3.5 h on 32 vCPUs (Intel Xeon).", "r²SCAN single point, 8 runs (spin-polarised): from 78 s (17 atoms, 768 k-points) to 9.0 min (68 atoms, 32 k-points, cell with vacuum) on 16 vCPUs, summing to 32 min.", "Together these used 148 vCPU-hours.", "These runs were for 5 cuts of its faces together."]}}